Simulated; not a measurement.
{"formula": "Sr17Ge6N14", "space_group": "P-1", "property": "effective masses", "method": {"name": "r²SCAN without spin–orbit coupling or phonons, as the bare bands' conductivity masses, averaged over each edge's carriers at 300 K", "program": "The DFT code and BoltzTraP2 26.3.1", "known_error": "In our tests against HSE06 with spin–orbit coupling, r²SCAN's mean masses were 8% off for the electrons of 12 semiconductors and 13% off for the holes of nine, which were mostly too light."}, "notes": ["A carrier's mass is the harmonic mean over directions.", "The distance to the next band is the least at one k-point, among the states within 0.1 eV of the edge.", "Coordinates of k are in the reciprocal axes of the conventional cell."], "caution": "The crystal's structure or ground state is in some doubt; see the notes after the results.", "structure": {"cell": {"a": 7.583, "b": 9.716, "c": 11.663, "alpha": 103.45, "beta": 95.15, "gamma": 109.78}, "sites": [["Sr", "1a", 0, 0, 0], ["Sr", "2i", 0.0416, 0.6393, 0.901], ["Sr", "2i", 0.0792, 0.7686, 0.3813], ["Sr", "2i", 0.139, 0.9695, 0.7155], ["Sr", "2i", 0.1998, 0.5885, 0.5829], ["Sr", "2i", 0.3415, 0.0875, 0.2496], ["Sr", "2i", 0.3604, 0.7292, 0.1662], ["Sr", "2i", 0.4196, 0.3206, 0.5651], ["Sr", "2i", 0.4638, 0.3999, 0.1312], ["Ge", "1d", 0.5, 0, 0], ["Ge", "1f", 0.5, 0, 0.5], ["Ge", "2i", 0.1729, 0.3175, 0.8716], ["Ge", "2i", 0.2031, 0.3588, 0.331], ["N", "2i", 0.0597, 0.83, 0.162], ["N", "2i", 0.0786, 0.2946, 0.4539], ["N", "2i", 0.1011, 0.2032, 0.1866], ["N", "2i", 0.1565, 0.5369, 0.3207], ["N", "2i", 0.2453, 0.4902, 0.9953], ["N", "2i", 0.3257, 0.2988, 0.7655], ["N", "2i", 0.4667, 0.3815, 0.3536]], "relaxed_in": "r²SCAN", "starting_structure": "a calculated one from the Open Quantum Materials Database"}, "values": {"electron_mass_mₑ": 0.22, "electron_masses_by_direction_mₑ": {"at 11° from the normal to the ab plane": 0.19, "at 19° from [110]": 0.22, "at 11° from a": 0.24}, "electron_density_of_states_mass_mₑ": 0.2, "effective_density_of_conduction_states_at_300_K_per_cm3": 2.2e+18, "conduction_bottom_at": "Γ", "distance_to_the_next_conduction_band_eV": 0.61, "hole_mass_mₑ": 2.1, "hole_masses_by_direction_mₑ": {"at 7° from a": 0.91, "at 13° from c": 3.3, "at 2° from the normal to the ac plane": 38}, "hole_density_of_states_mass_mₑ": 2.8, "effective_density_of_valence_states_at_300_K_per_cm3": 1.2e+20, "valence_top_at": "zone-boundary point k = (0, 0.5, 0)", "distance_to_the_next_valence_band_eV": 0.13}, "ground_state": {"method": "r²SCAN", "program": "dft", "energy_above_hull_meV_per_atom": 14, "magnetic_order": "none"}, "notes_on_the_results": {"notes": ["The remaining notes are on the crystal's structure and ground state.", "In r²SCAN, a gap as narrow as this crystal's is often half the real one, or less."]}, "run_times": {"this_property": ["r²SCAN single point with band energies, 6 runs (37 atoms, 36 k-points): from 47 s (bands at 266 k-points) to 3.2 min (bands at 320 k-points) on 16 vCPUs, summing to 13 min.", "BoltzTraP2, band interpolation and Boltzmann transport (37 atoms, 5 bands, 730 irreducible k-points): 24 s on 4 vCPUs (AMD EPYC).", "Together these used 3.4 vCPU-hours."]}}